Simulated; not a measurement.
{"formula": "CaTaB4", "space_group": "P6/mmm", "property": "orbital make-up of the electronic states", "method": {"name": "r²SCAN, with Löwdin's projections of the states", "program": "our DFT code", "known_error": "In our tests on 61 crystals, our DFT code and VASP agreed within 0.05 eV on a centre and 1 point on a share nine times in ten, but another choice of orbitals often changes a share by 10 to 60% of itself, and typically moves a centre by 0.1 eV, or by 0.3 for an early metal's d and 0.7 for a metal's p."}, "notes": ["Our DFT code projects the states on free atoms' orbitals, made orthogonal by Löwdin's method, and our own script averages over energy, so counts and shares are approximate.", "A shell's centre is the mean energy of the middle 80% of its filled states, over all its element's atoms, and its marks are the means around their 10% and 90% points. Its count includes its share of the bonds, so a formally empty shell has one too.", "Energies are from the Fermi level, and states are counted down to −17 eV. A shell may have gaps between its marks, so its centre is a mean and needn't be a level. Weight in a distant band can pull a mark far out, and the centre too.", "Densities of states are of both spins, and are converged to about 5%, except beside narrow peaks and in dips. Those at the Fermi level are averaged over about 0.1 eV, so beside a steep edge they take in its tail.", "The rest of the states lies in shells that aren't named, such as most elements' outer s, or in no orbital, as between the atoms. Most metals' empty p shells aren't projected on, so their neighbours' counts and shares take in part of that weight.", "The empty d shell of Ca is projected on for the shares, and not for the counts.", "The d shell of Ca is wide enough to take in part of the neighbours' states, so its weight at the Fermi level can be too high.", "These states are calculated without spin–orbit coupling, which would split Ta 5d."], "values": {"filled_shells": {"Ta 5d": {"electrons_per_atom": 3.8, "centre_eV": -4.31, "lower_mark_eV": -9.5, "upper_mark_eV": -1.0}, "B 2p": {"electrons_per_atom": 2.6, "centre_eV": -4.55, "lower_mark_eV": -9.3, "upper_mark_eV": -1.9}}, "states_at_the_fermi_level_per_eV_per_atom": 0.3, "mean_states_per_eV_per_atom_in_ranges_from_the_fermi_level": {"−1.5 to 0 eV": 0.19, "−0.3 to 0 eV": 0.28, "0 to 0.3 eV": 0.28, "0 to 1.5 eV": 0.19}, "shares_at_the_fermi_level_percent": {"Ca 3d": 35, "Ta 5d": 31, "B 2p": 26, "the rest": 7}, "states_at_the_fermi_level_per_eV_per_atom_of_its_element": {"Ca 3d": 0.63, "Ta 5d": 0.56, "B 2p": 0.12}}, "structure": {"cell": {"a": 3.1, "c": 7.465}, "sites": [["Ca", "1a", 0, 0, 0], ["Ta", "1b", 0, 0, 0.5], ["B", "4h", "1/3", "2/3", 0.2771]], "relaxed_in": "r²SCAN", "starting_structure": "a calculated one, made by putting other elements into a structure from the Materials Project or the Crystallography Open Database and relaxing it with the learned potential PET-OMat"}, "ground_state": {"method": "r²SCAN", "program": "our DFT code", "energy_above_hull_meV_per_atom": 0, "magnetic_order": "none"}, "notes_on_the_results": {"notes": ["Within 1.5 eV of the Fermi level the density of states, per eV and atom and averaged over about 0.1 eV, is highest (0.32) at −0.05 eV. It stays above half of that from −0.53 to +0.38 eV. Within 1.5 eV of the Fermi level it is lowest (0.086) at +0.60 eV."]}, "run_times": {"this_property": ["Our DFT code, r²SCAN single point with density of states, 2 runs (6 atoms, 845 k-points, 5,184-point k-mesh for the density of states): 12 to 13 s each on 4 vCPUs (AMD EPYC).", "Of these, the runs added for the analysis of the shells (methods run: r²SCAN) used 52 vCPU-seconds.", "Of these, the runs added for the analysis of the Fermi level (methods run: r²SCAN) used 48 vCPU-seconds.", "A calculation may also rest on runs that weren't added for it."]}}